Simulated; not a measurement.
{"material": "rutile TiO₂ with 2 Sc for Ti and 1 O vacancy in 8 formula units, in the lowest arrangement found, as a (001) film at −2% biaxial strain", "wanted": "its permittivity, soft modes and gap, as a capacitor's dielectric", "series": ["rutile TiO₂ with 2 M for Ti and 1 O vacancy in 8 formula units, in the lowest arrangement found, as a (001) film at −2% biaxial strain: M changes", "rutile TiO₂ with 2 Sc for Ti and 1 O vacancy in 8 formula units, in the lowest arrangement found, as a (hkl) film at −2% biaxial strain: the film's plane changes", "rutile TiO₂ with 2 Sc for Ti and 1 O vacancy in 8 formula units, in the lowest arrangement found, as a (001) film under biaxial strain: the strain changes"], "method": "Plane-wave PAW DFT in VASP 6.6.1 (a patched build, r10), at 0 K and without spin, in a neutral periodic cell, Ti₆Sc₂O₁₅. It has a cutoff of 600 eV, mostly the GW potentials, a correction for Pulay stress, and 16 k-points, moved a quarter of a step off Γ. The learned potential PET-MAD relaxed all 16 distinct arrangements of the added and missing atoms, and the film keeps the stress-free cell's. It then searched for distortions from 33 shaken starts, and PBEsol relaxed its lowest minimum. The arrangements had two searches, of which the second and longer favoured symmetric ones, and replaced the first only if PBEsol put it 3 meV per formula unit lower. As the cell repeats, its added Sc atoms form endless sheets of sites under 4.7 Å apart. Each functional relaxed the atoms and the lattice itself, and went on downhill wherever a vibration at Γ was unstable, alone or with a strain, whose stiffness was taken from the learned potential. So only distortions with this cell's period were tried. The film is a bulk cell with no surfaces, which can stretch and shear out of its plane. Its strain is counted from the stress-free cell's lattice in the same functional, with the shear that its dopants' order gives it, and is positive in tension. Force constants are by central differences: along all 66 directions in PBEsol, and along the soft and polar ones (12 in r²SCAN+rVV10 and 12 in the LDA) in the others, with PBEsol's between the rest. Optical permittivities and Born charges are by perturbation theory, which VASP doesn't have for meta-GGAs. So each permittivity that is labelled r²SCAN+rVV10 has that functional's structure and forces, but PBEsol's optical part and Born charges on that structure. For fields of 1 MV/cm, the atoms are relaxed at fixed strain under the field's forces on their zero-field Born charges, with the symmetry that the field leaves. Gaps are on a finer mesh through Γ. A hybrid's is for the r²SCAN+rVV10 structure, as PBEsol's gap there plus the hybrid's change from it on a coarse mesh. The dielectric-dependent hybrid is PBE0 with its share of exact exchange set to 1 over PBEsol's mean optical permittivity there.", "definitions": "Permittivities are relative and at fixed strain, for one domain with classical ions at 0 K, and have no part from moving walls, hopping defects or carriers. a, b and c are the conventional axes of the ideal rutile structure, as this cell deforms them. Where it shears them, values along a, b and c are along the three perpendicular directions that lie nearest to them. A mean is a third of the trace. A numerical range is for every force constant being 0.1 eV/Å² stiffer or softer, and a permittivity is given as over a value where a direction that carries a dipole is too flat to resolve. The permittivity between two fields is the change in electric displacement over the change in field, each applied to the relaxed cell. An axis's soft mode is the lowest transverse vibration that gives at least a tenth of the ions' permittivity along it, or else the one that gives most. Where several give about a tenth, a slight change in the forces can change which that is. Even with no strain, a film's plane can split equal vibrations, and so their share. A negative frequency is an imaginary one. A polar distortion is one that allows a polarisation which the ions on their ideal sites wouldn't, and may be only a dopant's off-centring. Shifts are from the nearest ideal sites, less the anions' mean shift. Their polarisation has no part from the electrons, and includes that of the atoms that move around a dopant or vacancy, which isn't ferroelectricity. Space groups hold within 0.012 Å, and coordinations are Hoppe's effective ones. A cell's framework is the bonds of the cations on Ti's sites, up to 1.3 times each one's mean length. The cell counts as its phase while it keeps most of the ideal framework's bonds, gains few others, and keeps roughly its shape, so it may be tilted, distorted, or rebuilt around a dopant.", "known_errors": ["Against measurements, where the first method is judged by marks that were set beforehand. In these checks alone, a cell with any polar distortion counts as having a 1/ε of 0, since none of the measured crystals is ferroelectric.", "1/ε of rutile, anatase, SnO₂ and GeO₂ at room temperature, in r²SCAN+rVV10, PBEsol and the LDA: 7 values are off by a mean 27%, 31% and 21%, or with signs −23%, −31% and −19% (mark 20%). That misses.", "1/ε of rutile, titanates and BaZrO₃ under 50 K, in r²SCAN+rVV10, PBEsol and the LDA: 6 values are off by a mean 32%, 49% and 31%, or with signs −27%, −49% and −2.7% (mark 20%). That misses.", "1/ε between undoped oxides or their axes, in r²SCAN+rVV10, PBEsol and the LDA: 20 changes are off by 23%, 24% and 26% of their mean size (mark 50%); the sign is right in 20, 20 and 20 of 20 (mark 80%). That passes. Scored again afterwards, with each polar cell's own permittivity: 20 changes are off by 24%, 26% and 26% of their mean size; the sign is right in 20, 19 and 20 of 20.", "1/ε with doping or alloying, in rutile, perovskites and MgO, where Al in rutile has only a sign, in r²SCAN+rVV10, PBEsol and the LDA: 7 changes are off by 132%, 122% and 136% of their mean size (mark 50%); the sign is right in 8, 5 and 7 of 10 (mark 80%). That misses. Scored again afterwards, with each polar cell's own permittivity: 7 changes are off by 62%, 72% and 63% of their mean size; the sign is right in 8, 6 and 7 of 10.", "Anatase's soft mode under strain, with no measurement on strained rutile, in r²SCAN+rVV10, PBEsol and the LDA: 3 changes are off by 113%, 121% and 62% of their mean size (mark 50%); the sign is right in 3, 3 and 3 of 3 (mark 100%). That misses.", "SrTiO₃'s permittivity between ±1 MV/cm at room temperature, from a fit that is probably extrapolated, and which of two directions in rutile a field lowers more, in r²SCAN+rVV10, PBEsol and the LDA: 1 value is off by 39%, 54% and 17%, or with signs 39%, 54% and 17% (mark 30%); the sign is right in 1, 1 and 1 of 1 (mark 100%). That misses.", "Undoped oxides' soft modes at room temperature, in r²SCAN+rVV10, PBEsol and the LDA: 11 values are off by a mean 17%, 27% and 15%, or with signs −14%, −27% and −9% (mark 15%). That misses.", "Lattice constants from rutile to RuO₂, IrO₂ and SnO₂, in r²SCAN+rVV10, PBEsol and the LDA: 6 changes are off by 10%, 17% and 16% of their mean size (mark 20%); the sign is right in 6, 6 and 6 of 6 (mark 100%). That passes.", "Undoped oxides' lattice constants at room temperature, in r²SCAN+rVV10, PBEsol and the LDA: 12 values are off by a mean 0.2%, 0.3% and 1.2%, or with signs −0.2%, −0.3% and −1.2% (mark 0.5%). That passes.", "Undoped oxides' optical permittivity, which for the first method is PBEsol's on its structure, in r²SCAN+rVV10, PBEsol and the LDA: 7 values are off by a mean 15%, 16% and 15%, or with signs 15%, 16% and 15% (mark 10%). That misses.", "Undoped oxides' gaps, mostly optical ones, in HSE06, the dielectric-dependent hybrid, r²SCAN+rVV10, PBEsol and the LDA: 18 values are off by a mean 8%, 6%, 29%, 42% and 40%, or with signs −2.6%, 3.0%, −29%, −42% and −40% (mark 10%); 11 changes are off by 38%, 20%, 38%, 48% and 43% of their mean size (mark 50%); the sign is right in 10, 11, 10, 9 and 10 of 11 (mark 80%). That passes.", "Undoped rutile TiO₂ is much too soft here. Its permittivity in r²SCAN+rVV10 is about 270 along a and 440 along c, against a measured 90 and 167 at room temperature, and 115 and 251 at 4 K (Samara and Peercy). So it probably turns polar too readily with strain or dopants. In PBEsol even the stress-free crystal distorts, by its vibration at (½, ½, ¼), which the real one doesn't.", "A ferroelectric cell's permittivity is that of one frozen domain. So a dopant or strain that makes it more polar can lower it here, and yet raise it at room temperature, by bringing the Curie point nearer. No such permittivity has a check against measurements.", "A finer k-mesh moved a soft mode's force constant by up to 0.1 eV/Å² in rutile, anatase and SrTiO₃, which is about 3% of a permittivity of 100, and 30% of one of 1,000. Equivalent axes can differ by as much. Four cases were repeated whole on finer meshes, which moved their gaps by under 1%.", "In the first 63 repeats in Quantum ESPRESSO, with other potentials, PBEsol's 1/ε differed by a median 3%. Soft crystals differed more: KTaO₃'s permittivity was about 330 here and 2,500 there, and BaO's 109 and 75.", "A doped cell is one arrangement, and not an average over them. So the arrangement, and the cell's shape, can decide the sign of a change, and of a trend with the share.", "The learned potential slightly favours polar forms. Of the first 135 cells that were searched again from another seed, two ended lower, by 1 and 4 meV per formula unit. "], "static_permittivity_normal_to_the_film": {"r²SCAN+rVV10": 41.9, "PBEsol": 44.3, "LDA": 41.2}, "static_permittivity_along_a_b_c": {"r²SCAN+rVV10": [34.6, 34.7, 41.9], "PBEsol": [35.5, 35.5, 44.3], "LDA": [35.8, 35.8, 41.2]}, "mean_static_permittivity": {"r²SCAN+rVV10": 37.1, "PBEsol": 38.4, "LDA": 37.6}, "principal_static_permittivities": {"r²SCAN+rVV10": [22.4, 41.9, 46.9], "PBEsol": [21.8, 44.3, 49.1], "LDA": [25.0, 41.2, 46.7]}, "optical_permittivity_along_a_b_c": {"PBEsol on the r²SCAN+rVV10 structure": [5.87, 5.87, 6.45], "PBEsol": [5.83, 5.83, 6.44], "LDA": [5.95, 5.95, 6.54]}, "normal to the film": {"static_permittivity's_numerical_range": {"r²SCAN+rVV10": [41.3, 42.5], "PBEsol": [43.6, 45.0], "LDA": [40.7, 41.8]}, "permittivity_between_fields_of_±1_MV_per_cm": {"r²SCAN+rVV10": 41.7, "PBEsol": 44.2, "LDA": 41.0}, "polarisation_gained_in_each_field_uC_per_cm2": {"r²SCAN+rVV10": [3.61, 3.61], "PBEsol": [3.83, 3.83], "LDA": [3.54, 3.54]}, "energy_stored_in_each_field_J_per_cm3": {"r²SCAN+rVV10": [1.8, 1.8], "PBEsol": [1.91, 1.91], "LDA": [1.76, 1.76]}}, "soft_mode_along_a_b_c_per_cm": {"r²SCAN+rVV10": [225, 225, 266], "PBEsol": [216, 216, 257], "LDA": [220, 220, 273]}, "its_share_of_the_ions'_permittivity": {"r²SCAN+rVV10": [0.27, 0.27, 0.44], "PBEsol": [0.23, 0.23, 0.36], "LDA": [0.16, 0.16, 0.42]}, "the_cell's_lowest_and_highest_optical_vibration_per_cm": {"PBEsol": [87, 837]}, "gap_eV": {"r²SCAN+rVV10": 2.71, "PBEsol": 2.34, "LDA": 2.29, "HSE06": 3.98, "dielectric-dependent hybrid": 3.9}, "dielectric-dependent_hybrid's_share_of_exact_exchange": 0.165, "space_group": {"r²SCAN+rVV10": "Imm2, whose arrangement is itself polar", "PBEsol": "Imm2, whose arrangement is itself polar", "LDA": "Imm2, whose arrangement is itself polar"}, "a_b_c_A": {"r²SCAN+rVV10": [4.547, 4.547, 3.1], "PBEsol": [4.557, 4.557, 3.089], "LDA": [4.506, 4.506, 3.069]}, "angles_deg": {"r²SCAN+rVV10": [90.0, 90.0, 86.5], "PBEsol": [90.0, 90.0, 86.2], "LDA": [90.0, 90.0, 86.7]}, "volume_per_formula_unit_A3": {"r²SCAN+rVV10": 31.99, "PBEsol": 32.0, "LDA": 31.11}, "mean_polar_shift_of_Ti_along_a_b_c_A": {"r²SCAN+rVV10": [0.049, 0.049, 0.0], "PBEsol": [0.053, 0.053, 0.0], "LDA": [0.043, 0.043, 0.0]}, "polarisation_of_the_ions'_shifts_by_formal_charges_uC_per_cm2": {"r²SCAN+rVV10": 7.3, "PBEsol": 7.9, "LDA": 6.1}, "as_a_film": {"normal_along_a_b_c": [0.0, 0.0, 1.0], "mean_stress_in_the_plane_GPa": {"r²SCAN+rVV10": -6.2, "PBEsol": -5.7, "LDA": -6.4}, "energy_over_the_stress-free_cell_meV_per_formula_unit": {"r²SCAN+rVV10": 24.5, "PBEsol": 22.8, "LDA": 24.3}}, "what_explains_them_in_r²SCAN+rVV10": {"by_element": {"Ti": {"mean_bond_A": 1.904, "shortest_bond_A": 1.767, "coordination": 5.2, "largest_shift_A": 0.39, "mean_PBEsol_born_charge_along_a_b_c_e": [5.46, 5.46, 6.16]}, "Sc": {"mean_bond_A": 2.088, "shortest_bond_A": 2.05, "coordination": 6.0, "largest_shift_A": 0.08, "mean_PBEsol_born_charge_along_a_b_c_e": [4.28, 4.28, 4.89]}, "O": {"largest_shift_A": 0.17, "mean_PBEsol_born_charge_along_a_b_c_e": [-2.76, -2.76, -3.11]}}, "framework's_bonds": {"ideal": 45, "lost": 0, "new": 0}, "cations_on_the_sites_beside_each_anion_vacancy": ["Ti Ti Ti"], "valence_edge": {"over_the_mean_potential_at_the_oxygen_cores_eV": 122.59, "elements'_shares": {"O": 0.99}}, "conduction_edge": {"over_the_mean_potential_at_the_oxygen_cores_eV": 125.3, "elements'_shares": {"Ti": 0.9, "O": 0.08}}}, "changes": {"from": "rutile TiO₂ with 2 Sc for Ti and 1 O vacancy in 8 formula units, in the lowest arrangement found, as a (001) film at 0% biaxial strain", "1000 over the static permittivity normal to the film": {"r²SCAN+rVV10": -1.6, "PBEsol": -1.6, "LDA": -1.4, "methods_agree_on_the_sign": "yes"}, "1000 over the mean static permittivity": {"r²SCAN+rVV10": 0.7, "PBEsol": 1.0, "LDA": 0.0, "methods_agree_on_the_sign": "too close to tell"}, "the permittivity between fields of ±1 MV/cm normal to the film": {"r²SCAN+rVV10": 2.5, "PBEsol": 3.0, "LDA": 2.2, "methods_agree_on_the_sign": "yes"}, "the gap, in eV": {"r²SCAN+rVV10": 0.02, "PBEsol": 0.02, "LDA": 0.03, "HSE06": 0.05, "dielectric-dependent hybrid": 0.02, "methods_agree_on_the_sign": "too close to tell"}}, "a_further_search": "A search three times as long as the first, from another seed, ended no more than 0.5 meV per formula unit lower in PBEsol.", "r²SCAN+rVV10_structure": {"cell_A": [[4.685, 4.685, 0.0], [4.405, -4.405, 0.0], [-4.545, -0.14, -6.2]], "fractional_positions": {"Ti": "0.3698 0.8969 0.7937; 0.0761 0.6031 0.2063; 0.8786 0.3668 0.7336; 0.2760 0.2500 0.5000; 0.6450 0.1332 0.2664; 0.8075 0.7500 0.5000", "Sc": "0.9852 0.9994 0.9988; 0.4865 0.5006 0.0012", "O": "0.3737 0.1586 0.7321; 0.3737 0.5735 0.7321; 0.0784 0.7500 0.5000; 0.1417 0.3414 0.2679; 0.1417 0.9265 0.2679; 0.1705 0.4938 0.9876; 0.8541 0.0591 0.7268; 0.8541 0.6678 0.7268; 0.5557 0.2500 0.5000; 0.9469 0.2500 0.5000; 0.6273 0.4409 0.2732; 0.3071 0.0059 0.0118; 0.6829 0.0062 0.0124; 0.6273 0.8322 0.2732; 0.7953 0.4941 0.9882"}}, "run_times": ["a search with the learned potential PET-MAD, 3 runs (23 atoms): 50 to 118 s each on 16 vCPUs (AMD EPYC, Intel Xeon).", "a search with the learned potential PET-MAD (23 atoms): 119 s on 32 vCPUs (AMD EPYC).", "PBEsol relaxation in VASP, 5 runs (23 atoms): 179 to 350 s each on 16 vCPUs (AMD EPYC).", "PBEsol forces on displaced atoms in VASP, 8 runs (23 atoms): 599 to 1,080 s each on 16 vCPUs (AMD EPYC, Intel Xeon).", "r²SCAN+rVV10 relaxation in VASP, 2 runs (23 atoms): 896 to 987 s each on 16 vCPUs (AMD EPYC, Intel Xeon).", "PBEsol permittivity and Born charges by perturbation theory in VASP, 3 runs (23 atoms): 1,272 to 1,629 s each on 16 vCPUs (AMD EPYC).", "r²SCAN+rVV10 forces on displaced atoms in VASP, 9 runs (23 atoms): 487 to 1,347 s each on 16 vCPUs (AMD EPYC, Intel Xeon).", "r²SCAN+rVV10 relaxation under constant forces in VASP (23 atoms): 1,245 s on 16 vCPUs (AMD EPYC).", "r²SCAN+rVV10 levels on a fine mesh in VASP (23 atoms): 637 s on 16 vCPUs (AMD EPYC).", "PBEsol relaxation under constant forces in VASP (23 atoms): 338 s on 16 vCPUs (AMD EPYC).", "PBEsol levels on a fine mesh in VASP, 3 runs (23 atoms): 218 to 260 s each on 16 vCPUs (AMD EPYC).", "LDA relaxation in VASP, 2 runs (23 atoms): 279 to 331 s each on 16 vCPUs (AMD EPYC).", "LDA forces on displaced atoms in VASP, 4 runs (23 atoms): 285 to 974 s each on 16 vCPUs (AMD EPYC, Intel Xeon).", "LDA permittivity and Born charges by perturbation theory in VASP (23 atoms): 1,204 s on 16 vCPUs (AMD EPYC).", "LDA relaxation under constant forces in VASP (23 atoms): 271 s on 16 vCPUs (AMD EPYC).", "LDA levels on a fine mesh in VASP (23 atoms): 339 s on 16 vCPUs (AMD EPYC).", "HSE06 single point in VASP, 2 runs (23 atoms): 483 to 594 s each on 32 vCPUs (AMD EPYC).", "dielectric-dependent hybrid single point in VASP (23 atoms): 527 s on 32 vCPUs (AMD EPYC)."]}